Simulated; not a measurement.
{"formula": "InAlTe3", "space_group": "Cc", "property": "point defect", "of": {"defect": "Fe on In's site"}, "method": {"name": "r²SCAN+rVV10 supercell at one k-point, searched from several starting structures in PBEsol, corrected for its size, and set against HSE06's band edges", "program": "VASP 6.6.1, with our DFT code for the band edges and the permittivity, and pydefect 0.10.1 for the correction", "known_error": "Twenty-nine levels of Ti to Cu, nearly all in tetrahedral semiconductors, were 0.2 eV from measured ones on average, but both in gaps of over 3.5 eV were 0.8 too high; formation energies were 0.5 eV off for Schottky and Frenkel pairs, nearly all in halides, and a like calculation of neutral oxygen vacancies was 0.8 eV off."}, "notes": ["Charges from +1 to −3 were calculated, in a supercell of 50 atoms whose images lie 11.8 Å apart. There, at one mean-value k-point, away from Γ, VASP relaxed 26 defect structures with PBEsol, and then, with r²SCAN+rVV10, the best at each charge that the defect held. A relaxation stops, often at its first step in the second functional, once it is predicted to gain under 4 meV more in the first or 8 meV in the second, and that gain is counted. One that runs out of steps may have up to 50 meV left. The size correction (after Kumagai and Oba) uses a static permittivity of 10.4 to 13.3 by axis.", "Where Fe has a partly filled d or f shell, its levels are less sure, since r²SCAN misplaces such a shell.", "The remaining notes are on the crystal's structure and ground state.", "The gap in r²SCAN+rVV10 is typically 20 to 30% too narrow, by our tests.", "With spin–orbit coupling a gap in r²SCAN+rVV10 is usually too narrow, so it needn't be nearer the real one than the gap without."], "caution": "Some of these results are doubtful; see the notes after them.", "values": {"host_band_gap_eV": 1.6, "stable_charges": [0, -1], "transition_levels": [{"charges": "0/-1", "above_valence_band_eV": 0.62, "below_conduction_band_eV": 0.98}], "formation_energy_with_fermi_level_at_valence_band_top_eV": {"0": 0.6, "-1": 1.22, "-2": 2.98, "-3": 5.25}, "formation_energy_with_fermi_level_in_mid_gap_eV": 0.42, "growth_for_these_energies": {"favours_the_defect": "most", "chemical_potentials_from_elements_at_0_K_eV": {"Fe": -0.1, "In": -0.9}, "in_equilibrium_with": ["solid Al₂Te₃ from the Materials Project", "solid FeTe₂ from the Materials Project", "solid FeTe from the Materials Project"]}, "unpaired_electrons": {"0": 5, "-1": 4}, "capture_of_a_carrier": {"charge_before": 0, "captures": "electron", "zero_phonon_line_eV": 0.98, "relaxation_energy_eV": 0.15, "mean_phonon_energy_meV": 25, "huang_rhys_factor": 5.7, "classical_barrier_to_nonradiative_capture_eV": 1.2, "emission_peak_if_radiative_eV": 0.84, "emission_width_at_300_K_eV": 0.21}}, "structure": {"cell": {"a": 7.405, "b": 13.027, "c": 7.349, "beta": 106.73}, "sites": [["In", "4a", 0, 0.2481, 0], ["Al", "4a", 0.0296, 0.4167, 0.5079], ["Te", "4a", 0.3629, 0.0712, 0.6335], ["Te", "4a", 0.3873, 0.4259, 0.6466], ["Te", "4a", 0.4001, 0.2603, 0.0996]], "relaxed_in": "r²SCAN+rVV10", "starting_structure": "a calculated one, made by putting other elements into a structure from the Materials Project or the Crystallography Open Database and relaxing it with the learned potential PET-OMat"}, "ground_state": {"method": "r²SCAN+rVV10", "program": "our DFT code", "energy_above_hull_meV_per_atom": 0, "magnetic_order": "none"}, "notes_on_the_results": {"notes": ["Aligned by the mean electrostatic potential, HSE06's valence-band top lies 0.24 eV below r²SCAN+rVV10's, and its conduction-band bottom 0.17 eV above r²SCAN+rVV10's, whose gap is 1.20 eV with the supercell's settings. These values leave out spin–orbit coupling, which narrows the ground state's gap by 0.14 eV. Unless it is said below, a deep level stays put while those edges move, so its depth changes by that edge's shift.", "At a charge of −1, with four unpaired electrons and 93% of the atoms' spin on one Fe, it has 4 Te at 2.57 to 2.66 Å, where In had 4 Te at 2.74 to 2.85 Å. At a charge of 0, with five unpaired electrons and 83% of the atoms' spin on one Fe, it has 4 Te at 2.53 to 2.65 Å, where In had 4 Te at 2.74 to 2.85 Å.", "At a charge of 0 the defect can capture an electron from the conduction-band bottom, which frees 0.98 eV. The atoms then move, by 2.2 amu^½ Å in mass-weighted distance, and give 0.15 eV to phonons, so the emission peaks at 0.84 eV. Of that relaxation, 0.05 eV is the correction for the cell's size, mostly for the ions' polarisation beyond it. The motion and its forces are only those within the cell. By the forces that set off that motion, the phonons' mean energy is 25 meV, and so the Huang–Rhys factor is 5.7. That makes the band 0.14 eV wide at half its height in the cold, and 0.21 eV at 300 K. The two states' parabolas cross 1.2 eV up, which is the classical barrier to capture without light. Any error in HSE06's gap passes into these energies. Stiff modes rule the phonons' mean energy, so the Huang–Rhys factor is a lower bound. This isn't the light of a transition within Fe's own d or f shells, which wasn't calculated. In our tests in GaN, this method's emission peaks were 0.15 to 0.9 eV too low.", "With the Fermi level less than 0.38 eV below the conduction-band bottom its energy is below zero, so it would form until it had pushed the Fermi level back.", "At a charge of −3, where it isn't stable, the last carriers may be the band's own, which only so small a cell holds near the defect. Only the nearest neighbours are listed, so longer bonds may be left out."]}, "run_times": {"this_property": ["Our DFT code, r²SCAN single point, 2 runs (10 atoms): 8 s (3×3×3 k-mesh) and 29 s (5×5×5 k-mesh) on 4 vCPUs (Intel Xeon 6975P-C).", "Our DFT code, r²SCAN single point with band energies, 2 runs (10 atoms, 3×3×3 k-mesh): 10 s (bands at 26 k-points) and 93 s (bands at 79 k-points) on 4 vCPUs (AMD EPYC).", "Our DFT code, r²SCAN single point with band energies (10 atoms, 3×3×3 k-mesh, bands at 17 k-points): 6 s on 16 vCPUs (Intel Xeon).", "Our DFT code, HSE06 single point with band energies (10 atoms, 45 k-points, bands at 4 k-points): 2.6 min on 16 vCPUs (AMD EPYC).", "Our DFT code, r²SCAN single point with band energies (10 atoms, 4×4×4 k-mesh, bands at 4 k-points): 19 s on 4 vCPUs (AMD EPYC).", "Our DFT code, r²SCAN DFPT Γ-point phonons, permittivity and Born charges with their ground state (10 atoms, 45 k-points, 5×5×5 k-mesh for the density and further k-points of its own for the field's response): 2.6 min on 16 vCPUs (AMD EPYC).", "pydefect, finite-size charge corrections, 28 runs: 2 to 3 s each on 4 vCPUs (AMD EPYC), summing to 78 s.", "Its runs, timed or not, include those on the perfect crystal, and any on an element, but not those behind its hull of competing phases."]}}